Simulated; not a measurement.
{"formula": "Fe6Zn2Ga", "space_group": "C2/m", "property": "orbital make-up of the electronic states", "method": {"name": "r²SCAN, with Löwdin's projections of the states", "program": "our DFT code", "known_error": "In our tests on 61 crystals, our DFT code and VASP agreed within 0.05 eV on a centre and 1 point on a share nine times in ten, but another choice of orbitals often changes a share by 10 to 60% of itself, and typically moves a centre by 0.1 eV, or by 0.3 for an early metal's d and 0.7 for a metal's p."}, "notes": ["Our DFT code projects the states on free atoms' orbitals, made orthogonal by Löwdin's method, and our own script averages over energy, so counts and shares are approximate.", "A shell's centre is the mean energy of the middle 80% of its filled states, over all its element's atoms, and its marks are the means around their 10% and 90% points. Its count includes its share of the bonds, so a formally empty shell has one too.", "In our tests against measurement (in arXiv:1505.05245 and arXiv:2007.11150), r²SCAN put the d states of Zn and Cd 1.6 to 3.2 eV too high.", "Energies are from the Fermi level, and states are counted down to −12 eV, or −17 for Zn 3d, Ga 4s and Ga 4p. A shell may have gaps between its marks, so its centre is a mean and needn't be a level. Weight in a distant band can pull a mark far out, and the centre too.", "Densities of states are of both spins, and are converged to about 5%, except beside narrow peaks and in dips. Those at the Fermi level are averaged over about 0.1 eV, so beside a steep edge they take in its tail.", "The rest of the states lies in shells that aren't named, such as most elements' outer s, or in no orbital, as between the atoms. Most metals' empty p shells aren't projected on, so their neighbours' counts and shares take in part of that weight.", "The remaining notes are on the crystal's structure and ground state.", "r²SCAN puts the magnetic metals Cr, Fe and Co too low in energy beside many of their compounds, so one that has been made can seem unstable, most of all where that element is among its competing phases.", "r²SCAN can give a metal moments that are too large, or that the real one lacks, and can choose the wrong order."], "structure": {"cell": {"a": 4.46, "b": 13.061, "c": 4.315, "beta": 117.57}, "sites": [["Fe", "4i", 0.3483, 0, 0.1732], ["Fe", "8j", 0.1592, 0.3328, 0.3348], ["Zn", "4g", 0, 0.1651, 0], ["Ga", "2c", 0, 0, 0.5]], "relaxed_in": "r²SCAN", "starting_structure": "a calculated one from the Alexandria database"}, "values": {"filled_shells": {"Fe 3d": {"electrons_per_atom": 6.8, "centre_eV": -2.44, "lower_mark_eV": -4.4, "upper_mark_eV": -0.7}, "Zn 3d": {"electrons_per_atom": 9.9, "centre_eV": -7.42, "lower_mark_eV": -7.6, "upper_mark_eV": -6.9}, "Ga 4s": {"electrons_per_atom": 1.3, "centre_eV": -7.5, "lower_mark_eV": -9.6, "upper_mark_eV": -2.9}, "Ga 4p": {"electrons_per_atom": 3.0, "centre_eV": -3.81, "lower_mark_eV": -7.0, "upper_mark_eV": -0.9}}, "states_at_the_fermi_level_per_eV_per_atom": 0.5, "mean_states_per_eV_per_atom_in_ranges_from_the_fermi_level": {"−1.5 to 0 eV": 1.02, "−0.3 to 0 eV": 0.67, "0 to 0.3 eV": 0.42, "0 to 1.5 eV": 0.51}, "shares_at_the_fermi_level_percent": {"Fe 3d": 73, "Ga 4p": 6, "Ga 4s": 1, "Zn 3d": 1, "the rest": 19}, "states_at_the_fermi_level_per_eV_per_atom_of_its_element": {"Fe 3d": 0.55, "Zn 3d": 0.02, "Ga 4s": 0.049, "Ga 4p": 0.29}}, "ground_state": {"method": "r²SCAN", "program": "our DFT code", "energy_above_hull_meV_per_atom": 88, "magnetic_order": "ferromagnetic"}, "notes_on_the_results": {"notes": ["Within 1.5 eV of the Fermi level the density of states, per eV and atom and averaged over about 0.1 eV, is highest (1.69) at −1.30 eV. Within 1.5 eV of the Fermi level it is lowest (0.31) at +0.45 eV."]}, "run_times": {"this_property": ["Our DFT code, r²SCAN single point with density of states (9 atoms, 9×9×9 k-mesh, 17×17×17 k-mesh for the density of states, spin-polarised): 3.5 min on 16 vCPUs (Intel Xeon)."]}}